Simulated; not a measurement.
{"formula": "ScMoMn4", "space_group": "F-43m", "property": "Bader charges", "method": {"name": "r²SCAN, with Bader's analysis of the density", "program": "our DFT code", "known_error": "In our tests on over 100 crystals, our DFT code's and VASP's mean charges of an element differed by 0.01 e in the median, and by about 0.3 e at most, in perchlorates, where our DFT code's match a calculation with all the electrons."}, "notes": ["A Bader charge is not an oxidation state: in a salt it's usually smaller, and in an alloy it also counts how the atoms share the space.", "Our own script averages the atoms' charges, and gives any maximum of the density on a bond between two like atoms of a non-metal or metalloid to those atoms.", "Electrons between the atoms, as in an electride, count as an atom's unless the density has a maximum there.", "The remaining notes are on the crystal's structure and ground state.", "r²SCAN can give a metal moments that are too large, or that the real one lacks, and can choose the wrong order.", "r²SCAN's large moments on Mn made several metals' volumes over 5% too large in our tests."], "caution": "The crystal's structure or ground state is in some doubt; see the notes after the results.", "structure": {"cell": {"a": 7.124}, "sites": [["Sc", "4a", 0, 0, 0], ["Mo", "4c", 0.25, 0.25, 0.25], ["Mn", "16e", 0.6248, 0.6248, 0.6248]], "relaxed_in": "r²SCAN", "starting_structure": "a calculated one from the Alexandria database"}, "values": {"mean_charges_e": {"Sc": 1.51, "Mo": -0.36, "Mn": -0.29}, "mean_basin_volumes_Å3": {"Sc": 10.7, "Mo": 20.8, "Mn": 14.7}}, "ground_state": {"method": "r²SCAN", "program": "our DFT code", "energy_above_hull_meV_per_atom": 118, "magnetic_order": "antiferromagnetic"}, "notes_on_the_results": {"notes": ["The remaining notes are on the crystal's structure and ground state.", "In its magnetic order, a distortion strains the crystal by up to 1.4% and shifts atoms by up to 0.04 Å, which is averaged out in the structure that is given."]}, "run_times": {"this_property": ["Our DFT code, r²SCAN single point with Bader charges (12 atoms, 500 k-points, spin-polarised): 41 s on 16 vCPUs (AMD EPYC)."]}}